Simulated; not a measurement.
{"formula": "NH4LiPO3F", "space_group": "P2_1/c", "property": "Seebeck coefficient against doping and temperature", "of": {"carriers": "holes"}, "method": {"name": "Boltzmann equation at a constant relaxation time, on HSE06's bands with spin–orbit coupling, as our own script fitted them to its levels and r²SCAN's", "program": "The DFT code and BoltzTraP2 26.3.1", "known_error": "In our only tests with gaps over 1 eV in r²SCAN, on three oxides and TiCoSb, whose gaps reach 2.2 eV, it fell short of all 14 measured coefficients, typically by a third. Our checks add no k-points between the lines that a note describes, so a value can occasionally be off by several times what they show, above all where many bands cross near an edge, as in a supercell."}, "notes": ["Each mass is that of one parabolic band with as many holes and the same conductivity or Seebeck coefficient.", "The values without an axis are for grains of all orientations side by side. In so low a symmetry the axes are the conductivity's principal ones, which are found anew at each doping and temperature.", "While one sign of carrier conducts, the coefficient depends on how the relaxation time changes with energy, and not on its length. The second set of values has scattering in proportion to the density of states, which in doped crystals missed measurements by more, nearly always falling short, and sometimes had the wrong sign.", "Doping only moves the Fermi level in the static crystal's bands, which is crude at 10²¹ per cm³. Phonon drag and polarons are left out, and whether the crystal can be so doped or so heated isn't calculated.", "The remaining notes are on the crystal's structure and ground state.", "The gap in r²SCAN+rVV10 is typically 20 to 30% too narrow, by our tests."], "caution": "Some of these results are doubtful; see the notes after them.", "structure": {"cell": {"a": 5.47, "b": 4.935, "c": 14.084, "beta": 91.36}, "sites": [["Li", "4e", 0.1835, 0.0601, 0.2459], ["P", "4e", 0.297, 0.5653, 0.1429], ["O", "4e", 0.1269, 0.0714, 0.7106], ["O", "4e", 0.2409, 0.6365, 0.6257], ["O", "4e", 0.4335, 0.012, 0.3397], ["N", "4e", 0.24, 0.5439, 0.4225], ["H", "4e", 0.0602, -0.0053, 0.9029], ["H", "4e", 0.2548, -0.0601, 0.9955], ["H", "4e", 0.3025, 0.7209, 0.3912], ["H", "4e", 0.3407, 0.1172, 0.8991], ["F", "4e", 0.2396, 0.0733, 0.5424]], "relaxed_in": "r²SCAN+rVV10", "starting_structure": "a measured one from the Crystallography Open Database"}, "values": {"net_doping_per_cm3": [1e+18, 1e+19, 1e+20, 1e+21], "seebeck_coefficient_microvolt_per_K": {"300 K": [819, 620, 422, 224], "600 K": [872, 674, 475, 277], "900 K": [887, 689, 490, 290]}, "seebeck_coefficient_with_scattering_by_density_of_states_microvolt_per_K": {"300 K": [807, 609, 412, 225], "600 K": [914, 715, 517, 322], "900 K": [930, 732, 533, 334]}, "seebeck_coefficient_by_axis_microvolt_per_K": {"best conducting": {"300 K": [814, 616, 417, 219], "600 K": [866, 668, 469, 270], "900 K": [882, 684, 486, 286]}, "second": {"300 K": [829, 630, 432, 236], "600 K": [893, 695, 496, 298], "900 K": [904, 705, 507, 306]}, "third": {"300 K": [null, null, null, null], "600 K": [null, null, null, null], "900 K": [null, null, null, null]}}, "conductivity_over_relaxation_time_1e18_per_ohm_m_s": {"300 K": [0.001, 0.01, 0.1, 0.97], "600 K": [0.00076, 0.0076, 0.075, 0.73], "900 K": [0.00064, 0.0064, 0.064, 0.63]}, "conductivity_over_relaxation_time_by_axis_1e18_per_ohm_m_s": {"best conducting": {"300 K": [0.0019, 0.019, 0.19, 1.8], "600 K": [0.0013, 0.013, 0.13, 1.3], "900 K": [0.0011, 0.011, 0.11, 1.1]}, "second": {"300 K": [0.00081, 0.0081, 0.08, 0.76], "600 K": [0.00067, 0.0067, 0.067, 0.66], "900 K": [0.00063, 0.0063, 0.063, 0.62]}, "third": {"300 K": [null, null, null, null], "600 K": [null, null, null, null], "900 K": [null, null, null, null]}}, "fermi_level_below_the_valence_band_top_eV": {"300 K": [-0.2, -0.14, -0.08, -0.01], "600 K": [-0.44, -0.32, -0.2, -0.08], "900 K": [-0.69, -0.51, -0.33, -0.14]}, "conductivity_mass_in_electron_masses": {"300 K": [27, 27, 27, 29], "600 K": [37, 37, 37, 39], "900 K": [44, 44, 44, 45]}, "seebeck_mass_in_electron_masses": {"300 K": [12, 12, 12, 12], "600 K": [9.4, 9.4, 9.4, 9.1], "900 K": [7.0, 7.0, 7.0, 6.8]}, "highest_power_factor_over_relaxation_time_1e10_W_per_m_K2_s": {"300 K": 4.9, "600 K": 5.6, "900 K": 5.3}, "doping_at_that_power_factor_per_cm3": {"300 K": 1e+21, "600 K": 1e+21, "900 K": 1e+21}, "seebeck_coefficient_at_that_power_factor_microvolt_per_K": {"300 K": 224, "600 K": 277, "900 K": 290}, "gap_of_these_bands_eV": 7.4}, "ground_state": {"method": "r²SCAN+rVV10", "program": "dft", "energy_above_hull_meV_per_atom": 0, "magnetic_order": "none"}, "notes_on_the_results": {"notes": ["The holes are so heavy that they may hop rather than move in bands, which the calculation assumes.", "The bands are r²SCAN's, corrected by a fit to HSE06's own levels at 36 k-points. Near the edges the fit misses a point that is left out of it by about 1 meV, on average.", "The bands have a gap of 7.40 eV, against a gap of 6.19 eV in r²SCAN with spin–orbit coupling.", "The sums count the calculated bands' states within 1.2 eV of the band edges, with BoltzTraP2's limit on the Fermi function's argument (fd._FD_XMAX) set to 60. For the second set, our script finds the mean squared velocity at each energy in bins of 0.005 meV, on up to eight randomly shifted k-meshes.", "BoltzTraP2 interpolated the bands from 602 k-points that symmetry leaves distinct, and misses further points near the edges by about 1 meV. The crystal's lattice planes lie up to 14.1 Å apart, so each k-point near a band edge was put on a line of 16 across the zone, at right angles to those planes. As a check, the sums were repeated with lines of half as many, and with a Fourier series that is smoother from one line to the next, each time with other random shifts. That changes the given tables of Seebeck coefficients and conductivities by 3% or less, with a coefficient's size taken as at least 86 μV/K and at most 500. Any that it changes by over 5%, or doesn't give, is null, as is an axis's coefficient wherever its conductivity is. So is any mass or power factor that rests on one, or itself changes by over 10%, or whose best doping isn't settled.", "The highest power factor is sought among the dopings of 10¹⁷ to 10²¹ per cm³ that give the coefficient the carriers' own sign, and leave the Fermi level within 0.5 eV of the gap. At 300, 600 and 900 K it is still rising at one of those limits."]}, "run_times": {"this_property": ["r²SCAN single point, 2 runs (44 atoms): 7 s (32 k-points) and 11 s (100 k-points) on 16 vCPUs (AMD EPYC).", "r²SCAN single point with band energies, 2 runs (44 atoms, 32 k-points): 7 s (bands at 5 k-points) and 13 s (bands at 70 k-points) on 16 vCPUs (AMD EPYC).", "r²SCAN+SOC single point with band energies, 4 runs (44 atoms, 32 k-points): from 21 s (bands at 33 k-points) to 68 s (bands at 60 k-points) on 16 vCPUs, summing to 2.5 min.", "Gaussian-process model of a hybrid's correction to the bands, 3 runs: 1 to 2 s each on 4 vCPUs (Intel Xeon), summing to 5 s.", "HSE06+SOC single point with band energies, 3 runs (44 atoms, 12 k-points, light settings): from 73 s (bands at 9 k-points) to 2.5 min (bands at 12 k-points) on 32 vCPUs (Intel Xeon), summing to 5.4 min.", "r²SCAN+SOC single point with band energies, 5 runs (44 atoms, 32 k-points, bands at 94 k-points): 58 s to 2.7 min each on 16 vCPUs, summing to 10 min.", "BoltzTraP2, band interpolation and Boltzmann transport, 3 runs (44 atoms, 14 bands): from 17 s (306 irreducible k-points) to 36 s (602 irreducible k-points) on 4 vCPUs (AMD EPYC), summing to 85 s.", "Together these used 6.5 vCPU-hours."]}}